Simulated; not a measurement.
{"formula": "Ag3Ga4", "space_group": "P-1", "property": "electric field gradients and quadrupole couplings", "method": {"name": "r²SCAN", "program": "dft", "known_error": "In our tests on 74 crystals, 83 quadrupole couplings of various elements lay typically 10% from the measured ones, and within 25% four times in five, though small ones can be far off."}, "notes": ["The gradients are for atoms at rest. Vzz is the tensor's principal value of largest size. A coupling is the size of eQVzz/h, for the isotope's tabulated quadrupole moment Q (Stone, IAEA, INDC(NDS)-0833, 2021). A site's number counts its element's sites in the structure's order."], "caution": "Some of these results are doubtful; see the notes after them.", "structure": {"cell": {"a": 2.896, "b": 4.763, "c": 9.443, "alpha": 88.43, "beta": 80.53, "gamma": 72.49}, "sites": [["Ag", "1a", 0, 0, 0], ["Ag", "2i", 0.5686, 0.1369, 0.7207], ["Ga", "2i", 0.6523, 0.2916, 0.4069], ["Ga", "2i", 0.216, 0.4363, 0.1373]], "relaxed_in": "r²SCAN", "starting_structure": "a calculated one from the Alexandria database"}, "values": {"sites": {"Ag1": {"Vzz_1e21_V_per_m2": 3.21, "asymmetry": 0.69}, "Ag2": {"Vzz_1e21_V_per_m2": 4.51, "asymmetry": 0.79}, "Ga1": {"Vzz_1e21_V_per_m2": -7.63, "asymmetry": 0.75, "Vzz_axis": "towards a neighbouring Ga", "isotope": "69Ga", "quadrupole_coupling_size_MHz": 31.5, "highest_NQR_line_MHz": 17.2}, "Ga2": {"Vzz_1e21_V_per_m2": -6.37, "asymmetry": 0.66, "Vzz_axis": "at 29° to its shortest bond (to Ag)", "isotope": "69Ga", "quadrupole_coupling_size_MHz": 26.3, "highest_NQR_line_MHz": 14.1}}}, "ground_state": {"method": "r²SCAN", "program": "dft", "energy_above_hull_meV_per_atom": 57, "magnetic_order": "none"}, "notes_on_the_results": {"notes": ["By Löwdin's projections, Ga1's p orbital along the axis of Vzz holds 0.84 electrons, and the two across it 0.64 each on average; Ga2's p orbital along the axis of Vzz holds 0.95 electrons, and the two across it 0.67 each on average. These counts move charge from anions to cations, so they compare only between sites with like neighbours, and to about 0.03 electron. In our tests such counts followed large changes of a gradient, but not always those of about 10%.", "At Ag1 and Ag2, a coarser mesh of k-points may change the gradient by up to a quarter, or by 0.04 × 10²¹ V/m² where it is small.", "The remaining notes are on the crystal's structure and ground state.", "The crystal's relaxation moved far from the starting structure."]}, "run_times": {"this_property": ["r²SCAN single point with electric field gradients, 2 runs (7 atoms): 34 s (1,690 k-points) and 66 s (3,332 k-points) on 16 vCPUs (AMD EPYC).", "r²SCAN single point (7 atoms, 792 k-points): 23 s on 16 vCPUs (AMD EPYC).", "Together these used 33 vCPU-minutes."]}}